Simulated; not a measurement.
{"formula": "LiAgSiF6", "space_group": "P-31c", "property": "effective masses", "method": {"name": "r²SCAN without spin–orbit coupling or phonons, as the bare bands' conductivity masses, averaged over each edge's carriers at 300 K", "program": "The DFT code and BoltzTraP2 26.3.1", "known_error": "We have no test on bands as narrow as its holes', whose masses depend strongly on the functional, and whose real carriers often hop as small polarons, while in our tests the electrons' masses of 12 semiconductors were 8% off HSE06's."}, "notes": ["A carrier's mass is the harmonic mean over directions.", "The distance to the next band is the least at one k-point, among the states within 0.1 eV of the edge.", "The remaining notes are on the crystal's structure and ground state.", "r²SCAN puts Cu's and Ag's filled d levels too high, so such a compound's gap is typically 1 to 2 eV too narrow, and can close."], "values": {"electron_mass_mₑ": 0.66, "electron_masses_by_direction_mₑ": {"in the ab plane": 0.7, "along c": 0.61}, "electron_density_of_states_mass_mₑ": 0.66, "effective_density_of_conduction_states_at_300_K_per_cm3": 1.3e+19, "conduction_bottom_at": "Γ", "distance_to_the_next_conduction_band_eV": 1.07, "hole_mass_mₑ": 5.7, "hole_masses_by_direction_mₑ": {"in the ab plane": 7.7, "along c": 3.8}, "hole_density_of_states_mass_mₑ": 26, "effective_density_of_valence_states_at_300_K_per_cm3": 3.4e+21, "valence_top_at": "M", "distance_to_the_next_valence_band_eV": 0.0}, "structure": {"cell": {"a": 4.971, "c": 10.345}, "sites": [["Li", "2c", "1/3", "2/3", 0.25], ["Ag", "2b", 0, 0, 0], ["Si", "2d", "2/3", "1/3", 0.25], ["F", "12i", 0.0457, 0.3948, 0.6563]], "relaxed_in": "r²SCAN", "starting_structure": "a calculated one from the Alexandria database"}, "ground_state": {"method": "r²SCAN", "program": "dft", "energy_above_hull_meV_per_atom": 8, "magnetic_order": "none"}, "notes_on_the_results": {"notes": ["The valence band comes within 0.02 eV of its top at Γ too."]}, "run_times": {"this_property": ["r²SCAN single point with band energies, 2 runs (18 atoms, 48 k-points): 7 s (bands at 40 k-points) and 7 s (bands at 1 k-point) on 4 vCPUs (AMD EPYC).", "r²SCAN single point with band energies, 4 runs (18 atoms, 48 k-points): from 13 s (bands at 240 k-points) to 19 s (bands at 320 k-points) on 16 vCPUs (AMD EPYC), summing to 59 s.", "BoltzTraP2, band interpolation and Boltzmann transport (18 atoms, 5 bands, 506 irreducible k-points): 6 s on 4 vCPUs (AMD EPYC).", "Together these used 17 vCPU-minutes."]}}